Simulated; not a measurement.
{"formula": "LaRuPF", "space_group": "P4/nmm", "property": "magnetic moments under pressure", "method": {"name": "r²SCAN, from cells of slightly less and more volume with the shape and atoms relaxed, at 0 K", "program": "dft", "known_error": "In our tests of r²SCAN on three strongly magnetic metals, the net moment's fall with pressure was within 12% of the measured one in two of them, but three times too small in YFe₂, and in 29 crystals whose d ln m/d ln V was 1 or more, another meta-GGA found no magnetic order in half, and typically differed by a factor of two in the rest."}, "caution": "The crystal's structure or ground state is in some doubt; see the notes after the results.", "structure": {"origin_choice": 2, "cell": {"a": 4.029, "c": 8.427}, "sites": [["La", "2c", 0.25, 0.25, 0.3096], ["Ru", "2a", 0.75, 0.25, 0], ["P", "2c", 0.25, 0.25, 0.859], ["F", "2b", 0.75, 0.25, 0.5]], "relaxed_in": "r²SCAN", "starting_structure": "a calculated one from the Alexandria database"}, "values": {"log_moment_slope_with_log_volume": 2.04, "hydrostatic_bulk_modulus_GPa": 128}, "ground_state": {"method": "r²SCAN", "program": "dft", "energy_above_hull_meV_per_atom": 0, "magnetic_order": "ferromagnetic", "kind_of_order_is_decided_in_this_method": false}, "notes_on_the_results": {"notes": ["With 2% less and more volume (steps of 0.02 in ln V), and the shape and atoms relaxed, in the same magnetic order, the pressure changes by +2.68 and −2.45 GPa, which is a bulk modulus of 128 GPa. Each 1% of volume changes a by 0.24% and c by 0.51%.", "The integral of the spin density's size, which is 0.06 μB per atom, changes by −3.99% when squeezed and by +4.16% when stretched, so d ln m/d ln V is 2.04. The net moment changes by −0.009 and +0.009 μB per formula unit.", "The remaining notes are on the crystal's structure and ground state.", "The magnetic order is undecided, since the lowest states are too close to rank with confidence. DFT often gives a metal weak moments that the real one lacks, so this one's may not be real."]}, "run_times": {"this_property": ["r²SCAN relaxation in a fixed cell, 5 runs (8 atoms, 576 k-points, spin-polarised): from 11 s (2 steps) to 16 s (4 steps) on 16 vCPUs (AMD EPYC), summing to 71 s."]}}